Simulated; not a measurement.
{"formula": "Co5Ru", "space_group": "Cm", "property": "Bader charges", "method": {"name": "r²SCAN, with Bader's analysis of the density", "program": "our DFT code", "known_error": "In our tests on over 100 crystals, our DFT code's and VASP's mean charges of an element differed by 0.01 e in the median, and by about 0.3 e at most, in perchlorates, where our DFT code's match a calculation with all the electrons."}, "notes": ["A Bader charge is not an oxidation state: in a salt it's usually smaller, and in an alloy it also counts how the atoms share the space.", "Our own script averages the atoms' charges, and gives any maximum of the density on a bond between two like atoms of a non-metal or metalloid to those atoms.", "Electrons between the atoms, as in an electride, count as an atom's unless the density has a maximum there.", "The remaining notes are on the crystal's structure and ground state.", "r²SCAN puts the magnetic metals Cr, Fe and Co too low in energy beside many of their compounds, so one that has been made can seem unstable, most of all where that element is among its competing phases.", "r²SCAN can give a metal moments that are too large, or that the real one lacks, and can choose the wrong order."], "structure": {"cell": {"a": 9.32, "b": 2.535, "c": 5.953, "beta": 105.35}, "sites": [["Co", "2a", 0, 0, 0], ["Co", "2a", 0.0502, 0, 0.5936], ["Co", "2a", 0.3433, 0, 0.6574], ["Co", "2a", 0.3896, 0, 0.2773], ["Co", "2a", 0.6718, 0, 0.3357], ["Ru", "2a", 0.7179, 0, 0.934]], "relaxed_in": "r²SCAN", "starting_structure": "a calculated one from the Alexandria database"}, "values": {"mean_charges_e": {"Co": 0.06, "Ru": -0.29}, "mean_basin_volumes_Å3": {"Co": 10.7, "Ru": 14.3}}, "ground_state": {"method": "r²SCAN", "program": "our DFT code", "energy_above_hull_meV_per_atom": 114, "magnetic_order": "ferromagnetic"}, "run_times": {"this_property": ["Our DFT code, r²SCAN single point with Bader charges (6 atoms, 1,500 k-points, spin-polarised): 45 s on 16 vCPUs (AMD EPYC)."]}}